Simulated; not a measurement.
{"what": "the F 1s, Si 2p, Ti 2p and O 1s XPS lines at a defect", "defect": "F in place of O", "place": "2.1 Å from the electrode's outer plane at interface 2", "stack": "amorphous HfO₂ and amorphous SiO₂ between TiN(001) electrodes with 1.7 more O per nm²", "series": ["XPS lines: F in place of O, in a stack of amorphous HfO₂ and amorphous SiO₂ between TiN(001) electrodes with 1.7 more O per nm², by its depth", "XPS lines: Impurities in place of O at interface 2, in a stack of amorphous HfO₂ and amorphous SiO₂ between TiN(001) electrodes with 1.7 more O per nm², by the element"], "model": "The clean cell has 311 atoms and an area of 116 Å², with sides of 10.8 and 10.8 Å. It repeats the electrode and the oxide with no vacuum, so it's a shorted capacitor with two interfaces, whose outer planes of metal are 23.0 Å apart. The amorphous HfO₂ lies at interface 1 and reaches 12.2 Å from it, and the amorphous SiO₂ at interface 2. The electrode is 5 atomic planes of rock-salt TiN(001). It has r²SCAN's lattice. The oxide has 2 O atoms beyond its formula for each interface. So thin a glass lies partly in layers along the electrodes. The clean stack has fields of its own, which a charged defect feels: its bands fall towards the boundary between the oxides from both sides, by about 1.2 eV through the SiO₂. The learned potential PET-MAD melted the oxide and cooled it over 19 ps to its bulk's density, with springs that kept the electrode whole, the silica fully bonded and the layers from mixing. r²SCAN took the lowest of 3 such stacks, tried 56 local disturbances on it (none of the last round lowered it by over 0.06 eV), and relaxed its atoms and period. It is one model, and a real interface has many structures. A barrier comes from a straight line through the oxide's inner potentials, extended towards the metal, though in a glass they can bend. ", "method": "XPS binding energies by ΔSCF in VASP 6.6.1, with plane waves to 420 eV and PAW potentials, in the meta-GGA r²SCAN, the meta-GGA LAK and the GGA PBEsol, each self-consistent. A binding energy is the total energy with one core electron taken from one atom, less the ground state's, with the atoms held. The valence electrons relax about the hole. The hole is spherical and has no spin, and the other core electrons are frozen, so there are no multiplets, spin–orbit splittings, satellites or widths. The structures were relaxed beforehand in our DFT code's r²SCAN. The runs have the one k-point (¼, ¼, 0), 0.2 eV of Gaussian smearing and no spin. The electron goes to the Fermi level, so the cell stays neutral. The hole's periodic images are removed by this study's own model of a Gaussian charge between grounded plates, with the oxide's calculated optical permittivity. The metal's electrons screen the hole, partly on its own atom, whose gain is counted in the bands within about 1 eV of the Fermi level. Holes are made only in the metal and within about 5.5 Å of it, since in so small a cell a further one and its images can pull the oxide's conduction band down to the Fermi level. The defect has the lowest form that a search found near its site, from starts that were built by rule or proposed by learned potentials. It's named as it was built, and its bonds show what it became. Only a few of the added and near atoms have a hole. Most near ones were picked for a bond to an added atom or for the largest change of their potential in our DFT code, so they aren't typical. The Fermi level sets its charge. Its own images are removed by that model too, with the static permittivity and a charge that is fitted to the far atoms' levels. The PAW files are F, Hf_sv_GW, N, O, Si_GW and Ti_sv. Where mixing didn't settle, a run went on by direct minimisation, and any error from FEXCP is that first try's.", "known_errors": "Against measurements, this study's HSE06 values (r²SCAN's at metals) were off on average by 0.32 eV (28.4%) in 55 shifts of atoms at interfaces or defects (with the right sign in 50 of the 51 of 0.3 eV or more), 0.33 eV (12.1%) in 16 shifts between layers (with the right sign in 16 of the 16 of 0.3 eV or more) and 0.42 eV (42% of a typical shift of 1 eV) in 38 lines counted from another element's or from a metal's Fermi level. Our marks are 25% with nine right signs in ten for each of the first two groups, and 0.5 eV for the third. By those, the first misses. Without GeO₂'s values, whose miss led us to change Ge's PAW file, the first group was 0.29 eV (26.6%) off, and the first misses. 49 more measured values have no calculated one. A measured peak's assignment to a bonding is itself often inferred, and some were measured on another shell, as Ga's and Ge's 3d. Of the shifts in the first two groups, Si's 36 were 0.20 eV (10.8%) off; O's 12 were 0.50 eV (32.1%) off. As a test of the frozen core, HSE06's shifts between gas molecules were set against all-electron ΔSCF in PySCF: F 1s was, on average over 9 shifts, 0.05 eV (3%) off, mostly too large; Si 2p was, on average over 5 shifts, 0.26 eV (12%) too large; Ti 2p was, in one shift, 0.29 eV (7%) too large; O 1s was, on average over 15 shifts, 0.02 eV (1%) off. The oxide's binding energies include this model's interface dipole, and are probably too high: against 18 measurements, such stacks' barriers for electrons in our DFT code's HSE06 were 0.8 eV off on average (25%) with oxidised interfaces and 1.3 eV (42%) with stoichiometric ones, mostly too low. In r²SCAN, in two stacks on Ru, a 4 × 4 mesh of k-points lowered the metal's line by 0.12 to 0.13 eV, which can be most of a metal atom's shift, and six of the oxide's by up to 0.06 eV (6% of a shift of 1 eV). In four stacks, twice the area moved eight of the oxide's lines by −0.07 to +0.12 eV. It raised most those whose hole draws part of an electron into the oxide, as happens where the barrier is low. ", "notes": ["The clean stack has fields of its own, which a charged defect feels: its bands fall towards the boundary between the oxides from both sides, by about 1.2 eV through the SiO₂. "], "conventions": "A shift is positive where the binding energy is higher, and counts from a layer's mean line in the clean stack: Si 2p from that of the amorphous SiO₂, Ti 2p from that of the electrode and O 1s from that of the amorphous HfO₂. A mean line is that of the layer's regular inner atoms, with their mean initial state and the mean screening of up to three of them. In the oxide they are those 3 to 5.5 Å from the metal, which screens them more than it would a thick film, and so unevenly that this zero is uncertain by a few tenths of an eV. A shift's initial-state part is that of the core's Kohn–Sham level in the ground state, and its final-state part is the rest, which comes from how the hole is screened. Each binding energy is calculated as a difference from the same line in a gas, and put on an absolute scale by the measured F 1s at 694.23 eV in HF (as given in Huang, J. Chem. Theory Comput., 20, 7990, 2024), Si 2p at 107.3 eV in SiH₄ (as given in Ozaki, arXiv:1607.05544, 2016), Ti 2p₃/₂ at 465.4 eV in TiCl₄ (as given in Kahk, Faraday Discuss., 236, 364, 2022) and O 1s at 539.9 eV in H₂O (as given in Huang, J. Chem. Theory Comput., 20, 7990, 2024). A shift uses no measured value. Bader charges are our DFT code's, in r²SCAN, without the hole. Atoms keep their numbers in the clean stack. A depth counts from the plane that divides two layers, which an interface's own atoms can lie on either side of. Added atoms follow the last. A change is an atom's binding energy with the defect, less its own in the clean stack. Places in Å count from the defect's centre, with z across the layers.", "mean_lines_of_the_clean_stack": [{"line": "Ti 2p", "layer": "electrode", "inner_atoms": 13, "of_which_a_hole_counts_in_the_mean": 1, "shift_eV": "the zero", "Ti 2p₃/₂ binding energy from the Fermi level, eV": {"r²SCAN": 455.13, "LAK": 455.0, "PBEsol": 455.57}, "standard_deviation_of_their_initial_state_shifts_in_PBEsol_eV": 0.04}, {"line": "O 1s", "layer": "amorphous HfO₂", "inner_atoms": 14, "of_which_a_hole_counts_in_the_mean": 3, "shift_eV": "the zero", "O 1s binding energy from the Fermi level, eV": {"r²SCAN": 531.36, "LAK": 531.4, "PBEsol": 531.33}, "standard_deviation_of_their_initial_state_shifts_in_PBEsol_eV": 0.29, "part of the line that is screening by the other layers, in the continuum model, eV": -0.28}, {"line": "Si 2p", "layer": "amorphous SiO₂", "inner_atoms": 7, "of_which_a_hole_counts_in_the_mean": 3, "shift_eV": "the zero", "Si 2p binding energy from the Fermi level, eV": {"r²SCAN": 103.44, "LAK": 103.65, "PBEsol": 103.13}, "standard_deviation_of_their_initial_state_shifts_in_PBEsol_eV": 0.3, "part of the line that is screening by the other layers, in the continuum model, eV": -0.77}, {"line": "O 1s", "layer": "amorphous SiO₂", "inner_atoms": 12, "of_which_a_hole_counts_in_the_mean": 3, "shift_eV": {"r²SCAN": 1.3, "LAK": 1.36, "PBEsol": 1.25}, "O 1s binding energy from the Fermi level, eV": {"r²SCAN": 532.67, "LAK": 532.76, "PBEsol": 532.59}, "standard_deviation_of_their_initial_state_shifts_in_PBEsol_eV": 0.3, "part of the line that is screening by the other layers, in the continuum model, eV": -0.7}], "the_same_atoms_in_the_clean_stack": [{"atom": "Si283", "place": "3.5 Å into the amorphous SiO₂ from the electrode's outer plane at interface 2", "bonds_angstrom": {"O279": 1.612, "O266": 1.628, "O255": 1.628, "O306": 1.633}, "bader_charge": 3.35, "Si 2p shift, eV": {"r²SCAN": -0.51, "LAK": -0.52, "PBEsol": -0.48}, "parts_of_PBEsol's_shift_eV": {"initial_state": -0.37, "final_state": -0.11}, "Si 2p binding energy from the Fermi level, eV": {"r²SCAN": 102.93, "LAK": 103.13, "PBEsol": 102.65}, "its_gain_of_electrons_with_the_hole_in_r²SCAN": 0.0}, {"atom": "Ti20", "place": "in the electrode's outer plane at interface 2", "bonds_angstrom": {"O279": 1.826, "N9": 2.086, "N17": 2.117, "N16": 2.153, "N8": 2.175, "N38": 2.328}, "bader_charge": 2.08, "Ti 2p shift, eV": {"r²SCAN": 1.01, "LAK": 1.06, "PBEsol": 0.85}, "parts_of_PBEsol's_shift_eV": {"initial_state": 0.7, "final_state": 0.15}, "Ti 2p₃/₂ binding energy from the Fermi level, eV": {"r²SCAN": 456.14, "LAK": 456.06, "PBEsol": 456.42}}, {"atom": "O255", "place": "4.6 Å into the amorphous SiO₂ from the electrode's outer plane at interface 2", "bonds_angstrom": {"Si289": 1.613, "Si283": 1.628}, "bond_angles_degrees": [151], "bader_charge": -1.68, "O 1s shift, eV": {"r²SCAN": 1.18, "LAK": 1.24, "PBEsol": 1.12}, "parts_of_PBEsol's_shift_eV": {"initial_state": -0.3, "final_state": 1.42}, "O 1s binding energy from the Fermi level, eV": {"r²SCAN": 532.54, "LAK": 532.65, "PBEsol": 532.45}, "its_gain_of_electrons_with_the_hole_in_r²SCAN": 0.0}], "with_the_defect": [{"place": "2.1 Å into the amorphous SiO₂ from the electrode's outer plane at interface 2", "new_bonds_angstrom": {"Ti20–F312": 2.22, "Si283–F312": 1.63}, "atoms_with_a_hole": [{"atom": "F312", "which": "added", "place": "2.1 Å into the amorphous SiO₂ from the electrode's outer plane at interface 2", "bonds_angstrom": {"Si283": 1.629, "Ti20": 2.225}, "bond_angles_degrees": [158], "bader_charge": -0.89, "F 1s binding energy from the Fermi level, eV": {"r²SCAN": 687.58, "LAK": 687.78, "PBEsol": 687.34}, "its_gain_of_electrons_with_the_hole_in_r²SCAN": 0.0}, {"atom": "Si283", "which": "bonded to the added F", "place": "3.6 Å into the amorphous SiO₂ from the electrode's outer plane at interface 2", "bonds_angstrom": {"O266": 1.603, "O255": 1.605, "O306": 1.608, "F312": 1.629}, "bader_charge": 3.36, "Si 2p shift, eV": {"r²SCAN": 0.88, "LAK": 0.92, "PBEsol": 0.81}, "parts_of_PBEsol's_shift_eV": {"initial_state": 0.58, "final_state": 0.23}, "Si 2p binding energy from the Fermi level, eV": {"r²SCAN": 104.32, "LAK": 104.57, "PBEsol": 103.95}, "its_gain_of_electrons_with_the_hole_in_r²SCAN": 0.01, "change_eV": {"r²SCAN": 1.39, "LAK": 1.44, "PBEsol": 1.3}, "parts_of_PBEsol's_change_eV": {"initial_state": 0.95, "final_state": 0.35}}, {"atom": "Ti20", "which": "bonded to the added F", "place": "in the electrode's outer plane at interface 2", "bonds_angstrom": {"N38": 2.023, "N9": 2.074, "N17": 2.106, "N16": 2.135, "N8": 2.159, "F312": 2.225}, "bader_charge": 1.94, "Ti 2p shift, eV": {"r²SCAN": 0.28, "LAK": 0.3, "PBEsol": 0.21}, "parts_of_PBEsol's_shift_eV": {"initial_state": 0.28, "final_state": -0.07}, "Ti 2p₃/₂ binding energy from the Fermi level, eV": {"r²SCAN": 455.4, "LAK": 455.3, "PBEsol": 455.78}, "change_eV": {"r²SCAN": -0.73, "LAK": -0.76, "PBEsol": -0.64}, "parts_of_PBEsol's_change_eV": {"initial_state": -0.41, "final_state": -0.23}}, {"atom": "O255", "which": "2.5 Å from the defect's centre", "place": "4.5 Å into the amorphous SiO₂ from the electrode's outer plane at interface 2", "bonds_angstrom": {"Si283": 1.605, "Si289": 1.626}, "bond_angles_degrees": [156], "bader_charge": -1.68, "O 1s shift, eV": {"r²SCAN": 1.87, "LAK": 1.96, "PBEsol": 1.78}, "parts_of_PBEsol's_shift_eV": {"initial_state": 0.18, "final_state": 1.6}, "O 1s binding energy from the Fermi level, eV": {"r²SCAN": 533.23, "LAK": 533.36, "PBEsol": 533.11}, "its_gain_of_electrons_with_the_hole_in_r²SCAN": 0.0, "change_eV": {"r²SCAN": 0.69, "LAK": 0.72, "PBEsol": 0.65}, "parts_of_PBEsol's_change_eV": {"initial_state": 0.47, "final_state": 0.18}}], "near_atoms_angstrom": {"F312": [0.0, 0.0, 0.0], "Si283": [0.52, 0.35, -1.5], "Ti20": [0.07, -0.2, 2.21], "O255": [-0.23, -0.74, -2.41], "O306": [0.1, 1.88, -1.8], "O266": [2.1, 0.08, -1.55], "N9": [-0.33, 1.84, 2.22], "N17": [-2.0, -0.6, 2.17], "N8": [2.18, 0.23, 2.12], "O296": [1.69, 2.66, 0.05], "N16": [0.48, -2.29, 2.16], "O303": [-1.83, -2.65, 0.19], "O310": [2.59, -1.93, 0.11], "Si260": [0.44, 3.19, -0.84], "Si261": [2.83, -1.37, -1.35], "Ti13": [1.79, 2.31, 1.89], "Si289": [-0.94, -2.17, -2.72]}, "PBEsol's initial-state changes of the near atoms' lines, with no hole, eV": {"Si283 2p": 0.95, "Ti20 2p": -0.41, "O255 1s": 0.47, "O306 1s": 0.46, "O266 1s": 0.49, "N9 1s": 0.08, "N17 1s": 0.11, "N8 1s": 0.09, "O296 1s": 0.05, "N16 1s": 0.06, "O303 1s": 0.05, "O310 1s": 0.05, "Si260 2p": 0.12, "Si261 2p": 0.2, "Ti13 2p": 0.02, "Si289 2p": 0.23}}], "agreement_of_the_functionals_on_the_changes": {"margin": 0.1, "all methods": {"on_each_atom's_sign": {"agree": 3, "disagree": 0}, "on_each_pair's_order": {"agree": 3, "disagree": 0}}, "LAK against r²SCAN": {"on_each_atom's_sign": {"agree": 3, "disagree": 0}, "on_each_pair's_order": {"agree": 3, "disagree": 0}, "mean_difference": 0.0167, "mean_absolute_difference_as_percent_of_the_mean_size": 3.9, "mean_absolute_difference_in_changes_between_atoms_as_percent_of_their_mean_size": 3.8}, "PBEsol against r²SCAN": {"on_each_atom's_sign": {"agree": 3, "disagree": 0}, "on_each_pair's_order": {"agree": 3, "disagree": 0}, "mean_difference": -0.0133, "mean_absolute_difference_as_percent_of_the_mean_size": 7.8, "mean_absolute_difference_in_changes_between_atoms_as_percent_of_their_mean_size": 8.5}}, "median minutes for one hole on 32 CPUs, with each functional starting from the last one's orbitals": {"PBEsol": 20.2, "r²SCAN": 10.9, "LAK": 11.6}, "run_times": ["single points of the ground state in VASP, in PBEsol, then r²SCAN, then LAK, 2 runs (311 atoms): 2,135 to 3,783 s each on 32 vCPUs (AMD EPYC).", "single points with a core hole in VASP, in PBEsol, then r²SCAN, then LAK, 16 runs (311 atoms): 1,537 to 6,533 s each on 32 vCPUs (AMD EPYC, Intel Xeon)."]}